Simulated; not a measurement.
{"formula": "CrMn6P4", "space_group": "P-6m2", "property": "magnetocrystalline anisotropy and orbital moments", "method": {"name": "r²SCAN with spin–orbit coupling, in the projected form, by second variation, summed by tetrahedra, without the spins' canting", "program": "dft", "known_error": "On 20 ferromagnetic metals in our tests, given their measured structures and orders, it had the measured easy direction for 16 and the anisotropy constant within a factor of two for 10, but another order can reverse its sign. r²SCAN has no unique form for spins that can tilt. On 60 random magnets with small cells, in the DFT code but with smearing, older PAW data and coarser k-meshes, the spin–orbit part in its multicollinear form, which we trust less, differed from the projected form's by a median of 21%, and had the other sign for 6."}, "notes": ["These values belong to the calculated collinear order, which may well not be the real one, and another order would have others.", "The anisotropy field is 2K/M, the magnetic hardness is √(K/μ₀M²), and the bound on the energy product is for a coercivity as large as that field.", "The anisotropy is for 0 K, and includes the dipolar energy. We haven't tested the orbital moments against measurements.", "An element's sites are numbered as they come in the structure.", "The remaining notes are on the crystal's structure and ground state.", "r²SCAN puts the magnetic metals Cr, Fe and Co too low in energy beside many of their compounds, so one that has been made can seem unstable, most of all where that element is among its competing phases.", "r²SCAN can give a metal moments that are too large, or that the real one lacks, and can choose the wrong order."], "caution": "The crystal's structure or ground state is in some doubt; see the notes after the results.", "structure": {"cell": {"a": 6.961, "c": 3.286}, "sites": [["Cr", "1a", 0, 0, 0], ["Mn", "3j", 0.5342, 0.4658, 0], ["Mn", "3k", 0.2013, 0.7987, 0.5], ["P", "1c", "1/3", "2/3", 0], ["P", "3k", 0.8291, 0.1709, 0.5]], "relaxed_in": "r²SCAN", "starting_structure": "a calculated one from the Alexandria database"}, "values": {"anisotropy_constant_MJ_per_m3": 0.34, "anisotropy_energy_meV_per_magnetic_atom": 0.041, "easy_axis": "c", "direction_is_clear_of_the_k_point_error": true, "anisotropy_field_T": 0.54, "magnetic_hardness_parameter": 0.41, "bound_on_the_energy_product_kJ_per_m3": 442, "spin_magnetisation_T": 1.57, "orbital_moments_μB": {"spins along c": {"Cr": 0.001, "Mn1": 0.023, "Mn2": 0.03}, "spins along a": {"Cr": -0.014, "Mn1": 0.017, "Mn2": 0.026}}}, "ground_state": {"method": "r²SCAN", "program": "dft", "energy_above_hull_meV_per_atom": 45, "magnetic_order": "ferromagnetic", "kind_of_order_is_decided_in_this_method": false}, "notes_on_the_results": {"notes": ["Spin–orbit coupling is added to the collinear state by second variation. In r²SCAN the spin moments within atomic spheres are Cr 3.25, Mn1 2.91, Mn2 2.24, P1 −0.13, P2 −0.14 μB. The magnetic atoms are taken to be those of Cr, Mn1 and Mn2.", "The easy axis is c. Spins at right angles to it, along a, cost 0.041 meV per magnetic atom more, so K = 0.336 MJ/m³, to within about 0.013 from the k-points and how they are summed.", "In meV per magnetic atom, the energy along a less that along c is made of +0.044 from spin–orbit coupling in second variation with smearing, −0.001 from removing the smearing and −0.002 from the dipolar fields between the atoms (without a sample's shape). Half the change in each element's spin–orbit energy is Cr −0.009, Mn +0.050, P +0.002. That splits what two elements cause together equally between them, and would add up to the first part if second order were exact.", "Orbital moments are means over a site's atoms, projected on orthogonalised (Löwdin) atomic orbitals, in second variation, and positive where parallel to the atom's spin.", "The dipolar part is summed over the spin density of the run without spin–orbit coupling. It leaves out each atom's field on itself, taking an atom to be all the points that lie nearest to it. With touching spheres as the atoms, it would be −0.001 meV per magnetic atom, in place of −0.002.", "In its projected form, r²SCAN sees the spin density only along the direction that is being tested, so a tilt of the spins away from that direction has no exchange field. Symmetry lets the spins cant when they lie along some of these directions. The projected form leaves out the energy of that canting, which can exceed the whole anisotropy, and reverse its sign.", "The finest k-mesh has 2,376 points. The directions' energies are summed on it by tetrahedra, which have no smearing but converge more slowly with the k-mesh. The density, the spin and orbital moments and the elements' shares have a Gaussian smearing of 0.1 eV. The PAW data and the cutoff, of 528 eV, are the defaults of the DFT code.", "The remaining notes are on the crystal's structure and ground state.", "The magnetic order is undecided, since the lowest states are too close to rank with confidence."]}, "run_times": {"this_property": ["r²SCAN single point (11 atoms, 297 k-points, spin-polarised): 31 s on 4 vCPUs (Intel Xeon).", "NumPy and SciPy, dipolar sum over the spin density: 6 s on 4 vCPUs (Intel Xeon).", "r²SCAN single point with force-theorem magnetic anisotropy, continued from the converged state (11 atoms, 297 k-points, 2,376-point k-mesh for the non-self-consistent bands, spin-polarised): 3.9 min on 4 vCPUs (Intel Xeon).", "Together these used 18 vCPU-minutes."]}}